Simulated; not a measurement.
{"material": "amorphous La₀.₇Zn₀.₃O₁.₃₅ on 4H-SiC", "family": "amorphous insulators on GaN and silicon carbide", "design": {"channel": "4H-SiC", "host": "La", "guest": "Zn", "share": 0.3, "nitrogen": 0}, "what": "one periodic stack of amorphous La₀.₇Zn₀.₃O₁.₃₅ and 4H-SiC(0001), with two interfaces", "formula": "La28Zn12C120H24O66Si120", "method": "Quenched from the melt with the learned potential PET-MAD, and partly relaxed in r²SCAN with the channel's inner planes held. The barriers use this stack's line-up, HSE06 edges for the channel, and dielectric-dependent PBE0 edges for the vibrating glass. The channel is two mirrored halves, whose backs are capped with hydrogen and face each other across a gap.", "check_against_measurements": {"summary": "Barriers for holes were compared with 18 photoemission values from three groups, mostly of simple oxides on GaN. A change of insulator within one group's values was 0.63 eV off, against 1.03 eV for predicting no change, but among the metal oxides alone it was hardly better than predicting no change. Barriers for electrons failed the same check (1.6 eV off, no better than no change), and oxynitrides, the interface's own dipole and the other properties are unchecked.", "properties": {"barrier for holes": {"bar": "missed, with an error in a change of 0.63 eV, where 0.5 was allowed and predicting no change gives 1.03", "least_change_taken_as_resolved": "0.65 eV"}}, "failed": {"barrier for electrons": "an error in a change of 1.63 eV, against a bar of 0.50 and 1.60 for predicting no change"}}, "known_limit": "Against 12 measured cases on GaN and SiC, ten of this method's conduction edges were within about 0.8 eV, as often high as low. MgO's was about 3 eV too low, and that of an oxide of Al and Ti 1.5 eV too high. So a change in the barrier for electrons between insulators was no better than predicting none.", "caveats": ["By our own rule, a cell is partly crystallised if its cations' strongest Bragg peak is over half a perfect crystal's. Glassy ones have 0.15 to 0.4 of it, and some lie between.", "The hybrid's gaps of these glasses can miss those of real films by about 2 eV either way. Silica's is 9.9 eV against a measured 8.9 (Afanas'ev and Stesmans, 2000), and MgO's barriers on GaN are 2.3 eV for holes and 0.1 for electrons, against a measured 1.2 and 2.8 (Supardan and colleagues, 2019)."], "quench_ps": 13.8, "partly_crystallised": false, "strongest_bragg_peak_of_the_cations": 0.365, "barriers_ev": {"electrons": 0.359, "holes": 1.349}, "r2scan_gap_at_one_k_point_ev": 1.354, "largest_force_left_ev_angstrom": 0.198, "structure_from_learned_potential": {"lattice_angstrom": [[9.228, 5.328, 0.0], [-9.228, 5.328, 0.0], [0.0, 0.0, 46.475]], "sites_fractional": [["Si", 0.9996, 0.4971, 0.5904], ["Si", 0.1674, 0.8314, 0.5909], ["Si", 0.0015, 0.001, 0.5898], ["Si", 0.1677, 0.3364, 0.5887], ["Si", 0.3344, 0.6667, 0.5908], ["Si", 0.3356, 0.1685, 0.5882], ["Si", 0.5, 0.5009, 0.5905], ["Si", 0.6698, 0.8343, 0.5895], ["Si", 0.5017, 0.002, 0.5907], ["Si", 0.667, 0.3351, 0.5896], ["Si", 0.8369, 0.6693, 0.5897], ["Si", 0.8339, 0.1661, 0.5904], ["C", 0.1668, 0.6649, 0.5771], ["C", 0.3346, 0.999, 0.5767], ["C", 0.1671, 0.1682, 0.576], ["C", 0.3349, 0.5016, 0.5764], ["C", 0.5012, 0.8349, 0.5771], ["C", 0.5019, 0.3361, 0.5759], ["C", 0.6679, 0.6667, 0.5765], ["C", 0.8352, 0.0012, 0.5764], ["C", 0.6675, 0.1674, 0.577], ["C", 0.835, 0.501, 0.5766], ["C", 0.0029, 0.8352, 0.5765], ["C", 0.9992, 0.3319, 0.5762], ["Si", 0.1666, 0.6663, 0.536], ["Si", 0.3335, 0.9993, 0.5357], ["Si", 0.1664, 0.1668, 0.5353], ["Si", 0.3338, 0.5005, 0.5356], ["Si", 0.4999, 0.8337, 0.5359], ["Si", 0.5006, 0.3343, 0.5354], ["Si", 0.6667, 0.6664, 0.5357], ["Si", 0.8337, 0.0003, 0.5356], ["Si", 0.6666, 0.1666, 0.5358], ["Si", 0.8337, 0.5003, 0.5357], ["Si", 0.0006, 0.8336, 0.5357], ["Si", 0.9996, 0.333, 0.5355], ["C", 0.1667, 0.5, 0.5221], ["C", 0.3333, 0.8333, 0.5221], ["C", 0.1667, 1.0, 0.5221], ["C", 0.3333, 0.3333, 0.5221], ["C", 0.5, 0.6667, 0.5221], ["C", 0.5, 0.1667, 0.5221], ["C", 0.6667, 0.5, 0.5221], ["C", 0.8333, 0.8333, 0.5221], ["C", 0.6667, 1.0, 0.5221], ["C", 0.8333, 0.3333, 0.5221], ["C", 0.0, 0.6667, 0.5221], ["C", 0.0, 0.1667, 0.5221], ["Si", 0.1667, 0.5, 0.4813], ["Si", 0.3333, 0.8333, 0.4813], ["Si", 0.1667, 1.0, 0.4813], ["Si", 0.3333, 0.3333, 0.4813], ["Si", 0.5, 0.6667, 0.4813], ["Si", 0.5, 0.1667, 0.4813], ["Si", 0.6667, 0.5, 0.4813], ["Si", 0.8333, 0.8333, 0.4813], ["Si", 0.6667, 1.0, 0.4813], ["Si", 0.8333, 0.3333, 0.4813], ["Si", 0.0, 0.6667, 0.4813], ["Si", 0.0, 0.1667, 0.4813], ["C", 0.1667, 0.6667, 0.4677], ["C", 0.3333, 0.0, 0.4677], ["C", 0.1667, 0.1667, 0.4677], ["C", 0.3333, 0.5, 0.4677], ["C", 0.5, 0.8333, 0.4677], ["C", 0.5, 0.3333, 0.4677], ["C", 0.6667, 0.6667, 0.4677], ["C", 0.8333, 0.0, 0.4677], ["C", 0.6667, 0.1667, 0.4677], ["C", 0.8333, 0.5, 0.4677], ["C", 0.0, 0.8333, 0.4677], ["C", 0.0, 0.3333, 0.4677], ["Si", 0.1667, 0.6667, 0.4271], ["Si", 0.3333, 0.0, 0.4271], ["Si", 0.1667, 0.1667, 0.4271], ["Si", 0.3333, 0.5, 0.4271], ["Si", 0.5, 0.8333, 0.4271], ["Si", 0.5, 0.3333, 0.4271], ["Si", 0.6667, 0.6667, 0.4271], ["Si", 0.8333, 0.0, 0.4271], ["Si", 0.6667, 0.1667, 0.4271], ["Si", 0.8333, 0.5, 0.4271], ["Si", 0.0, 0.8333, 0.4271], ["Si", 0.0, 0.3333, 0.4271], ["C", 1.0, 0.5, 0.4137], ["C", 0.1667, 0.8333, 0.4137], ["C", 0.0, 0.0, 0.4137], ["C", 0.1667, 0.3333, 0.4137], ["C", 0.3333, 0.6667, 0.4137], ["C", 0.3333, 0.1667, 0.4137], ["C", 0.5, 0.5, 0.4137], ["C", 0.6667, 0.8333, 0.4137], ["C", 0.5, 1.0, 0.4137], ["C", 0.6667, 0.3333, 0.4137], ["C", 0.8333, 0.6667, 0.4137], ["C", 0.8333, 0.1667, 0.4137], ["Si", 1.0, 0.5, 0.373], ["Si", 0.1667, 0.8333, 0.373], ["Si", 0.0, 0.0, 0.373], ["Si", 0.1667, 0.3333, 0.373], ["Si", 0.3333, 0.6667, 0.373], ["Si", 0.3333, 0.1667, 0.373], ["Si", 0.5, 0.5, 0.373], ["Si", 0.6667, 0.8333, 0.373], ["Si", 0.5, 1.0, 0.373], ["Si", 0.6667, 0.3333, 0.373], ["Si", 0.8333, 0.6667, 0.373], ["Si", 0.8333, 0.1667, 0.373], ["C", 0.1667, 0.6667, 0.3594], ["C", 0.3333, 0.0, 0.3594], ["C", 0.1667, 0.1667, 0.3594], ["C", 0.3333, 0.5, 0.3594], ["C", 0.5, 0.8333, 0.3594], ["C", 0.5, 0.3333, 0.3594], ["C", 0.6667, 0.6667, 0.3594], ["C", 0.8333, 0.0, 0.3594], ["C", 0.6667, 0.1667, 0.3594], ["C", 0.8333, 0.5, 0.3594], ["C", 0.0, 0.8333, 0.3594], ["C", 0.0, 0.3333, 0.3594], ["H", 0.1667, 0.6667, 0.3364], ["H", 0.3333, 0.0, 0.3364], ["H", 0.1667, 0.1667, 0.3364], ["H", 0.3333, 0.5, 0.3364], ["H", 0.5, 0.8333, 0.3364], ["H", 0.5, 0.3333, 0.3364], ["H", 0.6667, 0.6667, 0.3364], ["H", 0.8333, 0.0, 0.3364], ["H", 0.6667, 0.1667, 0.3364], ["H", 0.8333, 0.5, 0.3364], ["H", 0.0, 0.8333, 0.3364], ["H", 0.0, 0.3333, 0.3364], ["Si", 0.999, 0.4999, 0.9983], ["Si", 0.1667, 0.8366, 0.9995], ["Si", 0.0004, 0.003, 0.9984], ["Si", 0.1686, 0.3359, 0.9999], ["Si", 0.3317, 0.667, 0.0], ["Si", 0.3319, 0.1691, 0.9999], ["Si", 0.5015, 0.4999, 0.9991], ["Si", 0.6659, 0.8339, 0.9985], ["Si", 0.5005, 0.0038, 0.0003], ["Si", 0.6647, 0.3334, 0.0016], ["Si", 0.8335, 0.6687, 0.9994], ["Si", 0.8313, 0.1661, 0.0006], ["C", 0.165, 0.6671, 0.0133], ["C", 0.3339, 0.0022, 0.0135], ["C", 0.1644, 0.1679, 0.0139], ["C", 0.335, 0.502, 0.0135], ["C", 0.4997, 0.835, 0.0131], ["C", 0.4992, 0.3346, 0.0144], ["C", 0.6663, 0.6682, 0.0131], ["C", 0.8321, 0.9992, 0.0131], ["C", 0.6661, 0.1674, 0.0146], ["C", 0.8337, 0.5014, 0.0134], ["C", 0.9996, 0.8358, 0.0132], ["C", 1.0, 0.3342, 0.0132], ["Si", 0.166, 0.6665, 0.0537], ["Si", 0.3334, 0.0006, 0.054], ["Si", 0.1663, 0.1666, 0.054], ["Si", 0.3338, 0.5003, 0.0539], ["Si", 0.5001, 0.8335, 0.0538], ["Si", 0.4994, 0.3335, 0.0543], ["Si", 0.6666, 0.667, 0.0537], ["Si", 0.8333, 0.9995, 0.0537], ["Si", 0.6665, 0.1665, 0.0545], ["Si", 0.8339, 0.5007, 0.0539], ["Si", 0.9998, 0.834, 0.0536], ["Si", 0.0002, 0.3337, 0.0538], ["C", 0.1667, 0.5, 0.0676], ["C", 0.3333, 0.8333, 0.0676], ["C", 0.1667, 1.0, 0.0676], ["C", 0.3333, 0.3333, 0.0676], ["C", 0.5, 0.6667, 0.0676], ["C", 0.5, 0.1667, 0.0676], ["C", 0.6667, 0.5, 0.0676], ["C", 0.8333, 0.8333, 0.0676], ["C", 0.6667, 1.0, 0.0676], ["C", 0.8333, 0.3333, 0.0676], ["C", 0.0, 0.6667, 0.0676], ["C", 0.0, 0.1667, 0.0676], ["Si", 0.1667, 0.5, 0.1084], ["Si", 0.3333, 0.8333, 0.1084], ["Si", 0.1667, 1.0, 0.1084], ["Si", 0.3333, 0.3333, 0.1084], ["Si", 0.5, 0.6667, 0.1084], ["Si", 0.5, 0.1667, 0.1084], ["Si", 0.6667, 0.5, 0.1084], ["Si", 0.8333, 0.8333, 0.1084], ["Si", 0.6667, 1.0, 0.1084], ["Si", 0.8333, 0.3333, 0.1084], ["Si", 0.0, 0.6667, 0.1084], ["Si", 0.0, 0.1667, 0.1084], ["C", 0.1667, 0.6667, 0.1219], ["C", 0.3333, 0.0, 0.1219], ["C", 0.1667, 0.1667, 0.1219], ["C", 0.3333, 0.5, 0.1219], ["C", 0.5, 0.8333, 0.1219], ["C", 0.5, 0.3333, 0.1219], ["C", 0.6667, 0.6667, 0.1219], ["C", 0.8333, 0.0, 0.1219], ["C", 0.6667, 0.1667, 0.1219], ["C", 0.8333, 0.5, 0.1219], ["C", 0.0, 0.8333, 0.1219], ["C", 0.0, 0.3333, 0.1219], ["Si", 0.1667, 0.6667, 0.1625], ["Si", 0.3333, 0.0, 0.1625], ["Si", 0.1667, 0.1667, 0.1625], ["Si", 0.3333, 0.5, 0.1625], ["Si", 0.5, 0.8333, 0.1625], ["Si", 0.5, 0.3333, 0.1625], ["Si", 0.6667, 0.6667, 0.1625], ["Si", 0.8333, 0.0, 0.1625], ["Si", 0.6667, 0.1667, 0.1625], ["Si", 0.8333, 0.5, 0.1625], ["Si", 0.0, 0.8333, 0.1625], ["Si", 0.0, 0.3333, 0.1625], ["C", 1.0, 0.5, 0.176], ["C", 0.1667, 0.8333, 0.176], ["C", 0.0, 0.0, 0.176], ["C", 0.1667, 0.3333, 0.176], ["C", 0.3333, 0.6667, 0.176], ["C", 0.3333, 0.1667, 0.176], ["C", 0.5, 0.5, 0.176], ["C", 0.6667, 0.8333, 0.176], ["C", 0.5, 1.0, 0.176], ["C", 0.6667, 0.3333, 0.176], ["C", 0.8333, 0.6667, 0.176], ["C", 0.8333, 0.1667, 0.176], ["Si", 1.0, 0.5, 0.2167], ["Si", 0.1667, 0.8333, 0.2167], ["Si", 0.0, 0.0, 0.2167], ["Si", 0.1667, 0.3333, 0.2167], ["Si", 0.3333, 0.6667, 0.2167], ["Si", 0.3333, 0.1667, 0.2167], ["Si", 0.5, 0.5, 0.2167], ["Si", 0.6667, 0.8333, 0.2167], ["Si", 0.5, 1.0, 0.2167], ["Si", 0.6667, 0.3333, 0.2167], ["Si", 0.8333, 0.6667, 0.2167], ["Si", 0.8333, 0.1667, 0.2167], ["C", 0.1667, 0.6667, 0.2303], ["C", 0.3333, 0.0, 0.2303], ["C", 0.1667, 0.1667, 0.2303], ["C", 0.3333, 0.5, 0.2303], ["C", 0.5, 0.8333, 0.2303], ["C", 0.5, 0.3333, 0.2303], ["C", 0.6667, 0.6667, 0.2303], ["C", 0.8333, 0.0, 0.2303], ["C", 0.6667, 0.1667, 0.2303], ["C", 0.8333, 0.5, 0.2303], ["C", 0.0, 0.8333, 0.2303], ["C", 0.0, 0.3333, 0.2303], ["H", 0.1667, 0.6667, 0.2533], ["H", 0.3333, 0.0, 0.2533], ["H", 0.1667, 0.1667, 0.2533], ["H", 0.3333, 0.5, 0.2533], ["H", 0.5, 0.8333, 0.2533], ["H", 0.5, 0.3333, 0.2533], ["H", 0.6667, 0.6667, 0.2533], ["H", 0.8333, 0.0, 0.2533], ["H", 0.6667, 0.1667, 0.2533], ["H", 0.8333, 0.5, 0.2533], ["H", 0.0, 0.8333, 0.2533], ["H", 0.0, 0.3333, 0.2533], ["Zn", 0.6781, 0.1878, 0.647], ["O", 0.4708, 0.2811, 0.745], ["O", 0.344, 0.6678, 0.626], ["La", 0.3343, 0.5003, 0.665], ["O", 0.1288, 0.2655, 0.8543], ["O", 0.8411, 0.6728, 0.625], ["O", 0.0584, 0.8701, 0.6815], ["O", 0.1714, 0.8434, 0.9652], ["O", 0.6633, 0.3359, 0.6251], ["O", 0.1466, 0.4891, 0.9053], ["Zn", 0.8038, 0.7722, 0.7975], ["La", 0.3004, 0.0116, 0.6599], ["O", 0.5316, 0.772, 0.6815], ["O", 0.3691, 0.4569, 0.7825], ["La", 0.4195, 0.0155, 0.7479], ["O", 0.3786, 0.6482, 0.846], ["La", 0.7132, 0.4212, 0.7169], ["La", 0.8439, 0.1657, 0.7175], ["O", 0.3325, 0.1705, 0.6229], ["O", 0.1864, 0.9915, 0.7505], ["O", 0.8388, 0.9275, 0.7119], ["O", 0.0531, 0.3196, 0.6862], ["La", 0.6865, 0.2683, 0.8629], ["O", 0.9162, 0.5113, 0.8508], ["Zn", 0.511, 0.8345, 0.6431], ["La", 0.8887, 0.482, 0.7975], ["O", 0.2724, 0.2187, 0.6758], ["O", 0.4024, 0.7842, 0.9104], ["O", 0.9093, 0.0614, 0.9033], ["La", 0.1401, 0.6884, 0.9301], ["O", 0.9742, 0.6019, 0.7156], ["O", 0.9338, 0.6792, 0.9094], ["La", 0.1144, 0.2544, 0.7973], ["O", 0.66, 0.8329, 0.9631], ["O", 0.6551, 0.3258, 0.967], ["La", 0.6047, 0.7804, 0.7308], ["O", 0.4591, 0.1074, 0.8804], ["O", 0.8455, 0.807, 0.8653], ["La", 0.1231, 0.4773, 0.8543], ["O", 0.4013, 0.9276, 0.7977], ["La", 0.8503, 0.8495, 0.9263], ["O", 0.0628, 0.2549, 0.7472], ["Zn", 0.9926, 0.3223, 0.6477], ["O", 0.52, 0.3789, 0.8564], ["Zn", 0.6635, 0.1738, 0.9445], ["Zn", 0.2863, 0.2082, 0.9525], ["La", 0.3804, 0.5333, 0.9267], ["O", 0.6615, 0.2651, 0.8105], ["O", 0.0042, 0.0062, 0.6256], ["Zn", 0.9626, 0.7064, 0.8668], ["O", 0.6377, 0.8074, 0.7977], ["O", 0.646, 0.0091, 0.7479], ["La", 0.1556, 0.9199, 0.8064], ["O", 0.5048, 0.4918, 0.9644], ["O", 0.2081, 0.6212, 0.6832], ["La", 0.2224, 0.2067, 0.7223], ["O", 0.8316, 0.1679, 0.6262], ["O", 0.1671, 0.8256, 0.6261], ["O", 0.5079, 0.0072, 0.6276], ["O", 0.9661, 0.9852, 0.8077], ["La", 0.5035, 0.348, 0.8021], ["La", 0.6086, 0.632, 0.8547], ["La", 0.7136, 0.4883, 0.9297], ["O", 0.7272, 0.2528, 0.6855], ["Zn", 0.5017, 0.849, 0.9456], ["O", 0.6145, 0.622, 0.9068], ["O", 0.9956, 0.4834, 0.6257], ["O", 0.1664, 0.3415, 0.6247], ["O", 0.4094, 0.9842, 0.6995], ["La", 0.8323, 0.8466, 0.6617], ["O", 0.8454, 0.3526, 0.7485], ["La", 0.6878, 0.0612, 0.7988], ["O", 0.3514, 0.741, 0.7416], ["La", 0.3785, 0.6846, 0.7946], ["O", 0.1668, 0.8424, 0.8549], ["O", 0.6821, 0.6152, 0.7428], ["La", 0.2982, 0.1894, 0.8711], ["O", 0.4991, 0.5013, 0.6261], ["Zn", 0.664, 0.5003, 0.6432], ["O", 0.5079, 0.0117, 0.9649], ["O", 0.6762, 0.8391, 0.6246], ["La", 0.4104, 0.8839, 0.8655], ["La", 0.8921, 0.0424, 0.8539], ["O", 0.2793, 0.1678, 0.8171], ["O", 0.8297, 0.6684, 0.9646], ["La", 0.9662, 0.8004, 0.7322], ["Zn", 0.3651, 0.7903, 0.6982], ["O", 0.7512, 0.5932, 0.6788], ["O", 0.7043, 0.5754, 0.8144], ["O", 0.8209, 0.1641, 0.9659], ["Zn", 0.1662, 0.1757, 0.641], ["O", 0.9092, 0.2381, 0.8185], ["O", 0.9994, 0.497, 0.9634], ["O", 0.1795, 0.3399, 0.965], ["O", 0.0016, 0.0122, 0.9636], ["La", 0.1275, 0.5064, 0.729], ["La", 0.9922, 0.2703, 0.9294], ["O", 0.3519, 0.4725, 0.7164], ["O", 0.3336, 0.6695, 0.9649], ["O", 0.293, 0.2832, 0.9159], ["O", 0.7646, 0.2897, 0.9121], ["Zn", 0.4751, 0.4729, 0.7468], ["La", 0.0096, 0.6407, 0.6628], ["O", 0.1295, 0.5198, 0.8007], ["O", 0.9598, 0.7276, 0.7815], ["O", 0.657, 0.0279, 0.851]]}, "structure_after_r2scan": {"lattice_angstrom": [[9.228, 5.328, 0.0], [-9.228, 5.328, 0.0], [0.0, 0.0, 46.475]], "sites_fractional": [["Si", 0.9994, 0.4972, 0.5898], ["Si", 0.1673, 0.8315, 0.5907], ["Si", 0.001, 0.0008, 0.5897], ["Si", 0.1678, 0.3359, 0.5887], ["Si", 0.334, 0.6661, 0.5905], ["Si", 0.3346, 0.168, 0.5883], ["Si", 0.4997, 0.5004, 0.5903], ["Si", 0.6693, 0.8339, 0.5892], ["Si", 0.5012, 0.0018, 0.5903], ["Si", 0.6662, 0.3343, 0.5893], ["Si", 0.8366, 0.6689, 0.5893], ["Si", 0.834, 0.1659, 0.5901], ["C", 0.1667, 0.6651, 0.5768], ["C", 0.3343, 0.9992, 0.5766], ["C", 0.1666, 0.1679, 0.5759], ["C", 0.3346, 0.5011, 0.5763], ["C", 0.5009, 0.8346, 0.5768], ["C", 0.5011, 0.3352, 0.5758], ["C", 0.6676, 0.6664, 0.5763], ["C", 0.8348, 0.0009, 0.5762], ["C", 0.6675, 0.1672, 0.5768], ["C", 0.8343, 0.5005, 0.5763], ["C", 0.0026, 0.8351, 0.5765], ["C", 0.9995, 0.3319, 0.576], ["Si", 0.1666, 0.6663, 0.536], ["Si", 0.3335, 0.9993, 0.5358], ["Si", 0.1662, 0.1667, 0.5354], ["Si", 0.3337, 0.5002, 0.5356], ["Si", 0.4998, 0.8336, 0.5359], ["Si", 0.5003, 0.3341, 0.5355], ["Si", 0.6666, 0.6663, 0.5357], ["Si", 0.8338, 0.0003, 0.5356], ["Si", 0.6666, 0.1665, 0.5357], ["Si", 0.8335, 0.5001, 0.5356], ["Si", 0.0005, 0.8337, 0.5357], ["Si", 0.9997, 0.3329, 0.5355], ["C", 0.1667, 0.5, 0.5221], ["C", 0.3333, 0.8333, 0.5221], ["C", 0.1667, 1.0, 0.5221], ["C", 0.3333, 0.3333, 0.5221], ["C", 0.5, 0.6667, 0.5221], ["C", 0.5, 0.1667, 0.5221], ["C", 0.6667, 0.5, 0.5221], ["C", 0.8333, 0.8333, 0.5221], ["C", 0.6667, 1.0, 0.5221], ["C", 0.8333, 0.3333, 0.5221], ["C", 0.0, 0.6667, 0.5221], ["C", 0.0, 0.1667, 0.5221], ["Si", 0.1667, 0.5, 0.4813], ["Si", 0.3333, 0.8333, 0.4813], ["Si", 0.1667, 1.0, 0.4813], ["Si", 0.3333, 0.3333, 0.4813], ["Si", 0.5, 0.6667, 0.4813], ["Si", 0.5, 0.1667, 0.4813], ["Si", 0.6667, 0.5, 0.4813], ["Si", 0.8333, 0.8333, 0.4813], ["Si", 0.6667, 1.0, 0.4813], ["Si", 0.8333, 0.3333, 0.4813], ["Si", 0.0, 0.6667, 0.4813], ["Si", 0.0, 0.1667, 0.4813], ["C", 0.1667, 0.6667, 0.4677], ["C", 0.3333, 0.0, 0.4677], ["C", 0.1667, 0.1667, 0.4677], ["C", 0.3333, 0.5, 0.4677], ["C", 0.5, 0.8333, 0.4677], ["C", 0.5, 0.3333, 0.4677], ["C", 0.6667, 0.6667, 0.4677], ["C", 0.8333, 0.0, 0.4677], ["C", 0.6667, 0.1667, 0.4677], ["C", 0.8333, 0.5, 0.4677], ["C", 0.0, 0.8333, 0.4677], ["C", 0.0, 0.3333, 0.4677], ["Si", 0.1667, 0.6667, 0.4271], ["Si", 0.3333, 0.0, 0.4271], ["Si", 0.1667, 0.1667, 0.4271], ["Si", 0.3333, 0.5, 0.4271], ["Si", 0.5, 0.8333, 0.4271], ["Si", 0.5, 0.3333, 0.4271], ["Si", 0.6667, 0.6667, 0.4271], ["Si", 0.8333, 0.0, 0.4271], ["Si", 0.6667, 0.1667, 0.4271], ["Si", 0.8333, 0.5, 0.4271], ["Si", 0.0, 0.8333, 0.4271], ["Si", 0.0, 0.3333, 0.4271], ["C", 1.0, 0.5, 0.4137], ["C", 0.1667, 0.8333, 0.4137], ["C", 0.0, 0.0, 0.4137], ["C", 0.1667, 0.3333, 0.4137], ["C", 0.3333, 0.6667, 0.4137], ["C", 0.3333, 0.1667, 0.4137], ["C", 0.5, 0.5, 0.4137], ["C", 0.6667, 0.8333, 0.4137], ["C", 0.5, 1.0, 0.4137], ["C", 0.6667, 0.3333, 0.4137], ["C", 0.8333, 0.6667, 0.4137], ["C", 0.8333, 0.1667, 0.4137], ["Si", 1.0, 0.5, 0.373], ["Si", 0.1667, 0.8333, 0.373], ["Si", 0.0, 0.0, 0.373], ["Si", 0.1667, 0.3333, 0.373], ["Si", 0.3333, 0.6667, 0.373], ["Si", 0.3333, 0.1667, 0.373], ["Si", 0.5, 0.5, 0.373], ["Si", 0.6667, 0.8333, 0.373], ["Si", 0.5, 1.0, 0.373], ["Si", 0.6667, 0.3333, 0.373], ["Si", 0.8333, 0.6667, 0.373], ["Si", 0.8333, 0.1667, 0.373], ["C", 0.1667, 0.6667, 0.3594], ["C", 0.3333, 0.0, 0.3594], ["C", 0.1667, 0.1667, 0.3594], ["C", 0.3333, 0.5, 0.3594], ["C", 0.5, 0.8333, 0.3594], ["C", 0.5, 0.3333, 0.3594], ["C", 0.6667, 0.6667, 0.3594], ["C", 0.8333, 0.0, 0.3594], ["C", 0.6667, 0.1667, 0.3594], ["C", 0.8333, 0.5, 0.3594], ["C", 0.0, 0.8333, 0.3594], ["C", 0.0, 0.3333, 0.3594], ["H", 0.1667, 0.6667, 0.3364], ["H", 0.3333, 0.0, 0.3364], ["H", 0.1667, 0.1667, 0.3364], ["H", 0.3333, 0.5, 0.3364], ["H", 0.5, 0.8333, 0.3364], ["H", 0.5, 0.3333, 0.3364], ["H", 0.6667, 0.6667, 0.3364], ["H", 0.8333, 0.0, 0.3364], ["H", 0.6667, 0.1667, 0.3364], ["H", 0.8333, 0.5, 0.3364], ["H", 0.0, 0.8333, 0.3364], ["H", 0.0, 0.3333, 0.3364], ["Si", 0.9976, 0.4988, 0.9978], ["Si", 0.1641, 0.8336, 0.9993], ["Si", 0.9998, 0.997, 0.9995], ["Si", 0.1657, 0.3346, 0.9987], ["Si", 0.3304, 0.6646, 0.9996], ["Si", 0.3339, 0.1668, 0.0077], ["Si", 0.5005, 0.5005, 0.9989], ["Si", 0.6662, 0.832, 0.9987], ["Si", 0.5005, 0.0005, 0.0004], ["Si", 0.6651, 0.3306, 0.0013], ["Si", 0.8308, 0.6659, 0.9991], ["Si", 0.8303, 0.1639, 0.0002], ["C", 0.1643, 0.6659, 0.0127], ["C", 0.333, 0.9993, 0.0138], ["C", 0.1658, 0.1669, 0.0129], ["C", 0.3324, 0.4987, 0.0128], ["C", 0.4989, 0.8325, 0.0129], ["C", 0.4997, 0.3342, 0.0143], ["C", 0.6652, 0.6663, 0.0132], ["C", 0.8335, 0.9982, 0.0129], ["C", 0.6653, 0.1649, 0.0144], ["C", 0.8322, 0.4992, 0.0129], ["C", 0.9983, 0.832, 0.0134], ["C", 0.999, 0.3325, 0.0126], ["Si", 0.1654, 0.6658, 0.0535], ["Si", 0.3334, 0.9992, 0.055], ["Si", 0.1659, 0.1668, 0.0547], ["Si", 0.3331, 0.5001, 0.0536], ["Si", 0.5003, 0.833, 0.0537], ["Si", 0.5004, 0.3343, 0.0551], ["Si", 0.6663, 0.6671, 0.0537], ["Si", 0.8329, 0.9988, 0.0537], ["Si", 0.667, 0.1662, 0.0545], ["Si", 0.834, 0.5002, 0.0536], ["Si", 0.9988, 0.8322, 0.0538], ["Si", 0.0, 0.3339, 0.0535], ["C", 0.1667, 0.5, 0.0676], ["C", 0.3333, 0.8333, 0.0676], ["C", 0.1667, 1.0, 0.0676], ["C", 0.3333, 0.3333, 0.0676], ["C", 0.5, 0.6667, 0.0676], ["C", 0.5, 0.1667, 0.0676], ["C", 0.6667, 0.5, 0.0676], ["C", 0.8333, 0.8333, 0.0676], ["C", 0.6667, 1.0, 0.0676], ["C", 0.8333, 0.3333, 0.0676], ["C", 0.0, 0.6667, 0.0676], ["C", 0.0, 0.1667, 0.0676], ["Si", 0.1667, 0.5, 0.1084], ["Si", 0.3333, 0.8333, 0.1084], ["Si", 0.1667, 1.0, 0.1084], ["Si", 0.3333, 0.3333, 0.1084], ["Si", 0.5, 0.6667, 0.1084], ["Si", 0.5, 0.1667, 0.1084], ["Si", 0.6667, 0.5, 0.1084], ["Si", 0.8333, 0.8333, 0.1084], ["Si", 0.6667, 1.0, 0.1084], ["Si", 0.8333, 0.3333, 0.1084], ["Si", 0.0, 0.6667, 0.1084], ["Si", 0.0, 0.1667, 0.1084], ["C", 0.1667, 0.6667, 0.1219], ["C", 0.3333, 0.0, 0.1219], ["C", 0.1667, 0.1667, 0.1219], ["C", 0.3333, 0.5, 0.1219], ["C", 0.5, 0.8333, 0.1219], ["C", 0.5, 0.3333, 0.1219], ["C", 0.6667, 0.6667, 0.1219], ["C", 0.8333, 0.0, 0.1219], ["C", 0.6667, 0.1667, 0.1219], ["C", 0.8333, 0.5, 0.1219], ["C", 0.0, 0.8333, 0.1219], ["C", 0.0, 0.3333, 0.1219], ["Si", 0.1667, 0.6667, 0.1625], ["Si", 0.3333, 0.0, 0.1625], ["Si", 0.1667, 0.1667, 0.1625], ["Si", 0.3333, 0.5, 0.1625], ["Si", 0.5, 0.8333, 0.1625], ["Si", 0.5, 0.3333, 0.1625], ["Si", 0.6667, 0.6667, 0.1625], ["Si", 0.8333, 0.0, 0.1625], ["Si", 0.6667, 0.1667, 0.1625], ["Si", 0.8333, 0.5, 0.1625], ["Si", 0.0, 0.8333, 0.1625], ["Si", 0.0, 0.3333, 0.1625], ["C", 1.0, 0.5, 0.176], ["C", 0.1667, 0.8333, 0.176], ["C", 0.0, 0.0, 0.176], ["C", 0.1667, 0.3333, 0.176], ["C", 0.3333, 0.6667, 0.176], ["C", 0.3333, 0.1667, 0.176], ["C", 0.5, 0.5, 0.176], ["C", 0.6667, 0.8333, 0.176], ["C", 0.5, 1.0, 0.176], ["C", 0.6667, 0.3333, 0.176], ["C", 0.8333, 0.6667, 0.176], ["C", 0.8333, 0.1667, 0.176], ["Si", 1.0, 0.5, 0.2167], ["Si", 0.1667, 0.8333, 0.2167], ["Si", 0.0, 0.0, 0.2167], ["Si", 0.1667, 0.3333, 0.2167], ["Si", 0.3333, 0.6667, 0.2167], ["Si", 0.3333, 0.1667, 0.2167], ["Si", 0.5, 0.5, 0.2167], ["Si", 0.6667, 0.8333, 0.2167], ["Si", 0.5, 1.0, 0.2167], ["Si", 0.6667, 0.3333, 0.2167], ["Si", 0.8333, 0.6667, 0.2167], ["Si", 0.8333, 0.1667, 0.2167], ["C", 0.1667, 0.6667, 0.2303], ["C", 0.3333, 0.0, 0.2303], ["C", 0.1667, 0.1667, 0.2303], ["C", 0.3333, 0.5, 0.2303], ["C", 0.5, 0.8333, 0.2303], ["C", 0.5, 0.3333, 0.2303], ["C", 0.6667, 0.6667, 0.2303], ["C", 0.8333, 0.0, 0.2303], ["C", 0.6667, 0.1667, 0.2303], ["C", 0.8333, 0.5, 0.2303], ["C", 0.0, 0.8333, 0.2303], ["C", 0.0, 0.3333, 0.2303], ["H", 0.1667, 0.6667, 0.2533], ["H", 0.3333, 0.0, 0.2533], ["H", 0.1667, 0.1667, 0.2533], ["H", 0.3333, 0.5, 0.2533], ["H", 0.5, 0.8333, 0.2533], ["H", 0.5, 0.3333, 0.2533], ["H", 0.6667, 0.6667, 0.2533], ["H", 0.8333, 0.0, 0.2533], ["H", 0.6667, 0.1667, 0.2533], ["H", 0.8333, 0.5, 0.2533], ["H", 0.0, 0.8333, 0.2533], ["H", 0.0, 0.3333, 0.2533], ["Zn", 0.6791, 0.1861, 0.6463], ["O", 0.4846, 0.2831, 0.7451], ["O", 0.3433, 0.6664, 0.6256], ["La", 0.3361, 0.5013, 0.6648], ["O", 0.1408, 0.279, 0.8542], ["O", 0.8402, 0.6706, 0.6247], ["O", 0.0603, 0.8703, 0.6807], ["O", 0.1742, 0.8491, 0.9651], ["O", 0.6618, 0.3334, 0.6248], ["O", 0.145, 0.4927, 0.9048], ["Zn", 0.7572, 0.7035, 0.7847], ["La", 0.3029, 0.0121, 0.6598], ["O", 0.533, 0.7748, 0.6807], ["O", 0.361, 0.4328, 0.7812], ["La", 0.4299, 0.0157, 0.7496], ["O", 0.3902, 0.6377, 0.8433], ["La", 0.7211, 0.4212, 0.7158], ["La", 0.8522, 0.1642, 0.7161], ["O", 0.3289, 0.1687, 0.623], ["O", 0.1945, 0.9938, 0.7527], ["O", 0.8432, 0.928, 0.7103], ["O", 0.0604, 0.3267, 0.6853], ["La", 0.6856, 0.2522, 0.8585], ["O", 0.8902, 0.4957, 0.851], ["Zn", 0.5091, 0.8341, 0.6426], ["La", 0.8752, 0.4594, 0.7956], ["O", 0.2721, 0.217, 0.6765], ["O", 0.4073, 0.7808, 0.9106], ["O", 0.9754, 0.0818, 0.9089], ["La", 0.1495, 0.6961, 0.9297], ["O", 0.9792, 0.6058, 0.715], ["O", 0.9331, 0.6747, 0.9103], ["La", 0.1097, 0.2558, 0.7979], ["O", 0.6644, 0.8332, 0.9631], ["O", 0.648, 0.3188, 0.9667], ["La", 0.6077, 0.7814, 0.7299], ["O", 0.4467, 0.0871, 0.8713], ["O", 0.8583, 0.8087, 0.8644], ["La", 0.116, 0.485, 0.8526], ["O", 0.3767, 0.9008, 0.7975], ["La", 0.8443, 0.8389, 0.9265], ["O", 0.0655, 0.2529, 0.7464], ["Zn", 0.9932, 0.325, 0.647], ["O", 0.5212, 0.3713, 0.8561], ["Zn", 0.6493, 0.1631, 0.9449], ["Zn", 0.1571, 0.1527, 0.9415], ["La", 0.3773, 0.5208, 0.9269], ["O", 0.6472, 0.2333, 0.8051], ["O", 0.0019, 0.0054, 0.6254], ["Zn", 0.9573, 0.6905, 0.8676], ["O", 0.6291, 0.7841, 0.7855], ["O", 0.6555, 0.0139, 0.7471], ["La", 0.1511, 0.8928, 0.8075], ["O", 0.5061, 0.4915, 0.9643], ["O", 0.2117, 0.6239, 0.6827], ["La", 0.238, 0.2156, 0.7238], ["O", 0.8327, 0.1682, 0.6259], ["O", 0.1687, 0.8265, 0.6258], ["O", 0.5069, 0.0069, 0.6271], ["O", 0.9276, 0.0199, 0.8073], ["La", 0.4805, 0.3102, 0.8018], ["La", 0.6176, 0.6226, 0.8524], ["La", 0.7063, 0.4799, 0.9293], ["O", 0.7355, 0.2544, 0.6844], ["Zn", 0.502, 0.8418, 0.9462], ["O", 0.6134, 0.6161, 0.9058], ["O", 0.9942, 0.4839, 0.6251], ["O", 0.1664, 0.3402, 0.6247], ["O", 0.4075, 0.9855, 0.7005], ["La", 0.8294, 0.8418, 0.6607], ["O", 0.8578, 0.3572, 0.7471], ["La", 0.7154, 0.0428, 0.7979], ["O", 0.3559, 0.7421, 0.7412], ["La", 0.3727, 0.6721, 0.7925], ["O", 0.1611, 0.7748, 0.8537], ["O", 0.6954, 0.6187, 0.7433], ["La", 0.3021, 0.1919, 0.8715], ["O", 0.4986, 0.5004, 0.6259], ["Zn", 0.6638, 0.4983, 0.6426], ["O", 0.4986, 0.0025, 0.9649], ["O", 0.6745, 0.8382, 0.6243], ["La", 0.4159, 0.8636, 0.864], ["La", 0.9109, 0.0517, 0.857], ["O", 0.2512, 0.1367, 0.8189], ["O", 0.8267, 0.6678, 0.9643], ["La", 0.9806, 0.8109, 0.7307], ["Zn", 0.3671, 0.7921, 0.6986], ["O", 0.7509, 0.5896, 0.6784], ["O", 0.6796, 0.5391, 0.8102], ["O", 0.8143, 0.158, 0.9653], ["Zn", 0.1636, 0.1743, 0.6417], ["O", 0.9076, 0.2636, 0.8248], ["O", 0.9969, 0.4964, 0.9625], ["O", 0.1631, 0.3268, 0.9633], ["O", 0.0115, 0.0042, 0.9644], ["La", 0.129, 0.5072, 0.7288], ["La", 0.9692, 0.2911, 0.9284], ["O", 0.3698, 0.4798, 0.7166], ["O", 0.3313, 0.6631, 0.9643], ["O", 0.3151, 0.2718, 0.9189], ["O", 0.7444, 0.2729, 0.911], ["Zn", 0.4884, 0.4743, 0.7482], ["La", 0.0142, 0.6421, 0.6621], ["O", 0.1234, 0.5138, 0.7968], ["O", 0.9512, 0.723, 0.7814], ["O", 0.6678, 0.0033, 0.8501]]}, "definitions": "The barrier for holes is the channel's valence edge less the insulator's, and that for electrons is the insulator's conduction edge less the channel's. By our own rule, the glass's valence edge passes over one filled level for every 20 anions, which in oxides usually puts it 0.2 to 0.7 eV under the highest, and with nitrogen can put it further. Its conduction edge passes over up to as many empty levels that are spread over fewer than ten atoms.", "run_times": ["r²SCAN and HSE06 on the channel's crystal (8 atoms): 8 s on 16 vCPUs (Intel Xeon).", "melt, quench and vibrations of the glass with PET-MAD, 6 runs (101 atoms): 1,737 to 2,288 s each on 4 vCPUs (AMD EPYC).", "r²SCAN relaxation of the glass in the DFT code, 6 runs (101 atoms): 233 to 1,755 s each on 16 vCPUs (AMD EPYC, Intel Xeon).", "levels of the glass in the DFT code, once with HSE06 and twice with dielectric-dependent PBE0, 6 runs (101 atoms): 475 to 883 s each on 16 vCPUs (AMD EPYC, Intel Xeon).", "melt and quench of the insulator on the channel with PET-MAD, 10 runs (274 atoms): 927 to 1,659 s each on 16 vCPUs (AMD EPYC, Intel Xeon).", "r²SCAN relaxation of the stack in the DFT code, 10 runs (370 atoms): 252 to 1,407 s each on 16 vCPUs (AMD EPYC, Intel Xeon)."]}